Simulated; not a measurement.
{"formula": "Fe4O(PO4)2", "space_group": "P2_1/c", "property": "a calculation that gave no result", "of": {"calculation": "magnetocrystalline anisotropy", "settings": {"functional": "r2SCAN", "self-consistent": false}}, "method": {"name": "magnetocrystalline anisotropy, for the crystal as relaxed in r²SCAN+U (U = 2.5 eV on Fe)", "program": "dft"}, "notes": ["The remaining notes are on the crystal's structure and ground state.", "In our tests on oxides, the gap in r²SCAN with a U missed measured ones by 0.5 eV on average, and was about as often too wide as too narrow.", "r²SCAN+U can choose the wrong magnetic order, or give one to a crystal that really has none."], "caution": "The crystal's structure or ground state is in some doubt; see the notes after the results.", "structure": {"cell": {"a": 6.608, "b": 11.323, "c": 9.326, "beta": 104.19}, "sites": [["Fe", "4e", 0.0271, 0.1329, 0.3189], ["Fe", "4e", 0.2698, 0.119, 0.7505], ["Fe", "4e", 0.3218, 0.6037, 0.4665], ["Fe", "4e", 0.4511, 0.5935, 0.1195], ["P", "4e", 0.2033, 0.1721, 0.075], ["P", "4e", 0.2601, 0.6285, 0.8149], ["O", "4e", 0.0059, 0.1071, 0.0845], ["O", "4e", 0.0397, 0.6689, 0.742], ["O", "4e", 0.1684, 0.2013, 0.5146], ["O", "4e", 0.2564, 0.5581, 0.2383], ["O", "4e", 0.2702, 0.5064, 0.8959], ["O", "4e", 0.3236, 0.1949, 0.2398], ["O", "4e", 0.3355, 0.0969, 0.9928], ["O", "4e", 0.3655, 0.712, 0.9433], ["O", "4e", 0.3899, 0.6179, 0.6986]], "relaxed_in": "r²SCAN+U (U = 2.5 eV on Fe)", "starting_structure": "a measured one from the Crystallography Open Database"}, "ground_state": {"method": "r²SCAN+U", "program": "dft", "energy_above_hull_meV_per_atom": 5, "magnetic_order": "ferrimagnetic"}, "notes_on_the_results": {"notes": ["The anisotropy is not settled, since the spins' response to spin–orbit coupling comes out unstable. An unstable response may be the method's fault, or the calculated collinear order may be no minimum.", "The remaining notes are on the crystal's structure and ground state.", "The lowest calculated mixture of competing phases rests on the fitted energy of Fe, with which that metal's compounds are usually off by 0.1 eV for each of its atoms, and seldom by over 0.3. Alloys and other metal-rich compounds of Fe are left out in r²SCAN+U, and one of them might lower the mixture."]}, "run_times": {"this_calculation": ["r²SCAN single point with force-theorem magnetic anisotropy, stopped by an error, 3 runs (60 atoms, 20 k-points, spin-polarised): 17 to 19 min each on 16 vCPUs (AMD EPYC), summing to 53 min."]}}